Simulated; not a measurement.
{"formula": "Ag3BiCd2O6", "space_group": "C2/m", "property": "thermal expansion", "method": {"name": "the quasi-harmonic approximation to first order (Grüneisen's relation), by finite displacements in r²SCAN", "program": "The DFT code for the forces and stresses, with our own scripts for the phonons and their sums", "known_error": "In our test of r²SCAN on 24 metals, mostly elements, the mean coefficient near 300 K was typically 10% from the measured one, and nine in ten were within 27%, while along an axis r²SCAN and PBEsol differed by up to 7 × 10⁻⁶/K in seven metals, and by 17 in a layered one."}, "notes": ["The phonons are frozen waves at 4 special wavevectors, in supercells of up to 48 atoms, with the crystal pulled and pushed by up to 0.8%.", "The modes and the stiffness are kept as at 0 K, so above 300 K a real crystal's coefficient usually rises further than these do.", "The full quasi-harmonic approximation, which lets the crystal soften as it swells and here, as a simplification, takes each frequency as a straight line in the strain, is no surer than the first order.", "The listed modes are at the volume of 0 K, and their Grüneisen parameters are for pressure from all sides. A single mode's is less sure than a group's, above all at a low frequency.", "In a metal the axes are much less sure than their mean.", "Left out are defects, melting and other changes of phase, and any anharmonicity beyond the modes' shift with strain.", "A mean coefficient is over the directions, and at one temperature unless a range is named. The bulk moduli are Reuss's bound. Those at 0 and 300 K are the static lattice's at those temperatures' volumes, so they have only the softening that comes from swelling. The modes are grouped by frequency, and their Grüneisen parameters are weighted by heat capacity. Those, the thermal pressures and any compliances are at the volume of 0 K with zero-point motion, and the mean coefficient is the thermal pressure over three times the modulus there.", "Wavevectors q are in the reciprocal axes of the conventional cell.", "The vibrations are calculated without spin–orbit coupling, which can shift them with such heavy atoms.", "The remaining notes are on the crystal's structure and ground state.", "r²SCAN puts Cu's and Ag's filled d levels too high, so such a compound's gap is typically 0.8 to 1.5 eV too narrow, and can close."], "structure": {"cell": {"a": 5.834, "b": 10.142, "c": 6.689, "beta": 107.87}, "sites": [["Ag", "2a", 0, 0, 0], ["Ag", "4g", 0, 0.3494, 0], ["Bi", "2d", 0, 0.5, 0.5], ["Cd", "4h", 0, 0.1669, 0.5], ["O", "4i", 0.1289, 0, 0.3252], ["O", "8j", 0.0926, 0.3454, 0.325]], "relaxed_in": "r²SCAN", "starting_structure": "a guess, made by putting other elements into another crystal's structure, and relaxing or resizing it with learned potentials"}, "values": {"mean_linear_expansion_at_300_K_1e-6_per_K": 6.9, "expansion_by_axis_at_300_K_1e-6_per_K": {"a": 11.9, "b": 5.6, "c": 2.9}, "principal_expansions_at_300_K_1e-6_per_K": [2.9, 5.6, 12.3], "mean_linear_expansion_by_temperature_1e-6_per_K": {"100 K": 2.5, "200 K": 5.5, "300 K": 6.9, "400 K": 7.6, "500 K": 8.0, "700 K": 8.4, "1000 K": 8.6, "1300 K": 8.8}, "mean_linear_expansion_from_300_to_1000_K_1e-6_per_K": 8.2, "fully_quasi_harmonic_expansion_at_300_K_1e-6_per_K": 7.1, "mean_gruneisen_parameter_at_300_K": 0.88, "mean_frequency_by_half_of_the_modes_cm-1": {"lower": 101, "upper": 416}, "gruneisen_parameter_by_half_of_the_modes": {"lower": 0.5, "upper": 1.4}, "part_of_mean_expansion_by_half_of_the_modes_1e-6_per_K": {"lower": 2.3, "upper": 4.6}, "thermal_pressure_at_300_K_MPa_per_K": 2.0, "zero_point_swelling_percent_of_volume": 0.63, "volume_at_300_K_Å3_per_atom": 15.85, "density_at_300_K_g_per_cm3": 7.45, "static_bulk_modulus_GPa": 96, "bulk_modulus_at_0_K_GPa": 94, "bulk_modulus_at_300_K_GPa": 93, "heat_capacity_at_constant_pressure_at_300_K_J_per_K_mol_atoms": 21.3, "specific_heat_at_300_K_J_per_g_K": 0.3, "calculated_wavevectors": [{"at": "q = (1/4, 1/4, 0)", "percent_of_zone": 25.0, "modes_as_cm-1_and_gruneisen_parameter": [[28, -1.3], [32, 0.2], [42, -0.5], [48, -0.1], [51, 0.7], [55, 1.1], [73, -0.7], [76, -0.1], [78, -0.2], [87, 0.3], [95, 0.4], [117, 1.1], [125, 1.0], [143, 1.4], [144, 1.5], [189, 1.51], [191, 1.66], [205, 1.2], [259, 1.92], [283, 1.37], [289, 1.42], [315, 1.5], [321, 1.51], [344, 1.23], [361, 1.55], [395, 1.26], [401, 1.46], [422, 1.37], [428, 1.08], [461, 1.1], [495, 1.33], [523, 1.34], [528, 1.21], [529, 1.3], [553, 1.18], [569, 1.13]]}, {"at": "q = (1/4, 1/4, −1/2)", "percent_of_zone": 25.0, "modes_as_cm-1_and_gruneisen_parameter": [[35, -0.9], [44, -0.8], [49, -0.5], [53, -0.2], [58, 0.0], [61, 0.5], [69, 0.0], [75, -0.6], [79, 0.5], [88, 0.4], [114, 1.1], [126, 0.9], [131, 1.1], [133, 1.0], [149, 1.3], [173, 1.18], [189, 1.53], [204, 1.86], [249, 2.05], [287, 1.41], [296, 1.45], [310, 1.66], [313, 1.59], [347, 1.23], [359, 1.56], [380, 1.32], [390, 1.34], [424, 1.07], [433, 1.28], [462, 1.1], [489, 1.22], [510, 1.3], [532, 1.24], [546, 1.22], [559, 1.22], [593, 1.17]]}, {"at": "q = (1/4, 3/4, 0)", "percent_of_zone": 25.0, "modes_as_cm-1_and_gruneisen_parameter": [[39, 0.2], [41, -0.7], [45, -0.2], [51, 0.3], [53, 0.0], [56, 0.3], [66, -0.7], [77, 0.2], [79, 0.4], [84, -0.3], [104, 0.3], [109, 0.7], [135, 1.1], [143, 1.5], [146, 1.8], [181, 1.54], [186, 1.39], [204, 1.34], [236, 1.82], [290, 1.38], [300, 1.46], [318, 1.48], [319, 1.41], [336, 1.52], [371, 1.42], [380, 1.4], [418, 1.36], [431, 1.23], [441, 1.16], [453, 1.07], [500, 1.35], [519, 1.31], [531, 1.26], [532, 1.24], [552, 1.16], [568, 1.1]]}, {"at": "q = (1/4, 3/4, −1/2)", "percent_of_zone": 25.0, "modes_as_cm-1_and_gruneisen_parameter": [[38, -0.5], [46, 0.0], [53, -0.1], [55, -0.3], [59, 0.8], [70, 0.2], [76, -0.1], [80, 0.2], [89, 0.6], [99, 0.3], [105, 0.6], [109, 0.7], [121, 1.1], [132, 1.0], [149, 1.1], [178, 1.56], [188, 1.51], [201, 1.78], [230, 1.91], [294, 1.36], [306, 1.39], [318, 1.43], [322, 1.84], [328, 1.46], [360, 1.66], [370, 1.29], [411, 1.32], [433, 1.14], [439, 1.1], [454, 1.15], [490, 1.33], [511, 1.19], [525, 1.15], [548, 1.23], [563, 1.22], [585, 1.13]]}]}, "ground_state": {"method": "r²SCAN", "program": "dft", "energy_above_hull_meV_per_atom": 0, "magnetic_order": "none"}, "notes_on_the_results": {"notes": ["As a check, a set that samples the zone more coarsely (2 special wavevectors, in supercells of up to 24 atoms) gives a mean coefficient of 7.2 × 10⁻⁶/K and a mean Grüneisen parameter of 0.91, both at 300 K. In one direction the two sets' coefficients differ by up to 0.9 × 10⁻⁶/K. Both sets were chosen by the learned potentials PET-OMAD and PET-MAD, which give 5.7 and 5.9 × 10⁻⁶/K for the mean coefficient at 300 K, on structures that the potentials relaxed and DFT didn't.", "In the coarser set of wavevectors, the Grüneisen parameters of the groups of modes differ by up to 0.06, and their mean frequencies by up to 1%.", "Modes with a negative Grüneisen parameter cancel 7% of what the rest adds to the mean coefficient. In the coarser set that share is 4%.", "In so low a symmetry the expansion's principal directions needn't be the cell's axes. That of the lowest coefficient lies at 78° to a, 90° to b and 5° to c, and that of the highest at 12° to a, 90° to b and 85° to c. At the rate that holds at 300 K, β changes by −0.06° for each 1000 K.", "In DFT the crystal has no imaginary mode at the wavevectors that were calculated for these numbers, near the volume that zero-point motion gives it. The electrons are smeared by 0.25 eV, which can hide an instability that comes from states near the Fermi level. The crystal is stable throughout the zone in the learned potentials PET-OMAD, PET-MAD and PET-OMat, on structures that the potentials relaxed and DFT didn't.", "A separate calculation of its harmonic spectrum, by frozen waves, found no imaginary mode at its own wavevectors."]}, "run_times": {"this_property": ["The learned potential PET-OMAD, relaxation, and quasi-harmonic phonons in supercells (12-atom unit cell): 2.8 min on 4 vCPUs (AMD EPYC).", "The learned potential PET-MAD, relaxation, and quasi-harmonic phonons in supercells (12-atom unit cell): 2.9 min on 4 vCPUs (AMD EPYC).", "The learned potential PET-OMat, relaxation, and quasi-harmonic phonons in supercells (12-atom unit cell): 2.7 min on 4 vCPUs (AMD EPYC).", "r²SCAN single point (12 atoms, 360 k-points): 12 s on 16 vCPUs (AMD EPYC).", "r²SCAN single point, 933 runs: from 20 s (24 atoms, 90 k-points) to 5.3 min (48 atoms, 48 k-points) on 16 vCPUs, summing to 17 h.", "Together these used 280 vCPU-hours."]}}